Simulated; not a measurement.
{"formula": "VSe2", "space_group": "P-3m1", "property": "the elastic constants, and the bulk, shear and Young's moduli, in a hybrid", "method": {"name": "small strains in a hybrid, starting from the crystal as relaxed in r²SCANh", "program": "dft", "run_in": "r²SCANh", "as_run": ["There are no reliable elastic constants in r²SCANh. The different strains' stresses disagree too much to give reliable elastic constants."], "in_general": "The crystal is strained slightly along each independent direction, in the hybrid that relaxed it and its own magnetic order. Each cell's atoms are relaxed on a coarse k-mesh, and r²SCAN's change of stress on a fine one corrects for that, except in a magnetic or correlated insulator, or where a strain nearly closes r²SCAN's gap. The moduli are Hill's means at 0 K. The DFT code relaxes the crystal and each strained cell's atoms, and gives the stresses. Our own scripts combine them and fit the constants.", "caveats": ["Those differ slightly, which adds to the error of any difference between the runs, and can by itself fail a check."]}, "caution": "Some of these results are doubtful; see the notes after them.", "structure": {"cell": {"a": 3.443, "c": 6.43}, "sites": [["V", "1a", 0, 0, 0], ["Se", "2d", "1/3", "2/3", 0.2373]], "relaxed_in": "r²SCANh", "starting_structure": "a calculated one from the Materials Project"}, "values": {"bulk_modulus_in_GPa": null, "shear_modulus_in_GPa": null, "Young's_modulus_in_GPa": null}, "notes_on_the_results": {"notes": ["There are no reliable elastic constants in r²SCANh. The different strains' stresses disagree too much to give reliable elastic constants.", "A linear fit to the stresses all the same gives, in GPa, C₁₁ = 62.4, C₁₂ = 67.9, C₁₃ = 5.2, C₃₃ = 19.6, C₄₄ = 6.5, C₁₄ = 8.1 (atoms relaxed under strains of about 2%, x along a and y in the plane of a and b, averaged over magnetic domains). By those the crystal would be mechanically unstable. These numbers may be far off, and don't count as results."]}, "run_times": {"this_calculation": ["r²SCAN relaxation in a fixed cell for the elastic constants, 9 runs (6 atoms, 1,805 k-points, spin-polarised): from 2.5 min (4 steps) to 10 min (3 steps) on 16 vCPUs, summing to 50 min.", "r²SCANh relaxation in a fixed cell for the elastic constants, 9 runs (6 atoms, 96 k-points, spin-polarised): from 12 min (5 steps) to 4.2 h (4 steps) on 16 vCPUs, summing to 15 h.", "r²SCAN single point for the elastic constants, 17 runs (6 atoms, spin-polarised): from 9 s (96 k-points) to 34 s (128 k-points) on 4 vCPUs, summing to 5.8 min.", "r²SCAN single point for the elastic constants, 9 runs (6 atoms, 1,805 k-points, spin-polarised): 47 s to 6.7 min each on 16 vCPUs, summing to 18 min.", "r²SCANh single point for the elastic constants, 8 runs (6 atoms, 128 k-points, spin-polarised): 3.4 to 9.6 min each on 16 vCPUs, summing to 44 min.", "Together these used 277 vCPU-hours."]}}